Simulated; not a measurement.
{"formula": "SrBi2F8", "space_group": "C2/m", "property": "orbital make-up of the electronic states", "method": {"name": "r²SCAN, with Löwdin's projections of the states", "program": "our DFT code", "known_error": "In our tests on 61 crystals, our DFT code and VASP agreed within 0.05 eV on a centre and 1 point on a share nine times in ten, but another choice of orbitals often changes a share by 10 to 60% of itself, and typically moves a centre by 0.1 eV, or by 0.3 for an early metal's d and 0.7 for a metal's p."}, "notes": ["Our DFT code projects the states on free atoms' orbitals, made orthogonal by Löwdin's method, and our own script averages over energy, so counts and shares are approximate.", "A shell's centre is the mean energy of the middle 80% of its filled states, over all its element's atoms, and its marks are the means around their 10% and 90% points. Its count includes its share of the bonds, so a formally empty shell has one too.", "What a shell has below the lowest energy that is counted, as in the 2s bands of N, O and F, is left out, so its count can be short.", "Energies are from the valence-band top, and states are counted down to −12 eV, or −17 for Bi 6s. A shell may have gaps between its marks, so its centre is a mean and needn't be a level. Weight in a distant band can pull a mark far out, and the centre too.", "The shares of the highest filled and the lowest empty state are means over any states that are degenerate with them. Those within 0.3 eV can differ, since a flatter band nearby can outweigh that state.", "The rest of the states lies in shells that aren't named, such as most elements' outer s, or in no orbital, as between the atoms. Most metals' empty p shells aren't projected on, so their neighbours' counts and shares take in part of that weight.", "The empty d shell of Sr is projected on for the shares, and not for the counts.", "The d shell of Sr is wide enough to take in part of the neighbours' states, so its weight in the filled states can be too high.", "These states are calculated without spin–orbit coupling, which would split Bi 6p.", "The remaining notes are on the crystal's structure and ground state.", "Without spin–orbit coupling, the gap in r²SCAN of a compound of Pb, Bi or Po can be far wider than the real one, as it is in PbTe and Bi₂Te₃.", "With spin–orbit coupling a gap in r²SCAN is usually too narrow, so it needn't be nearer the real one than the gap without."], "structure": {"cell": {"a": 7.116, "b": 10.531, "c": 4.311, "beta": 102.77}, "sites": [["Sr", "2a", 0, 0, 0], ["Bi", "4h", 0, 0.3212, 0.5], ["F", "4g", 0, 0.2397, 0], ["F", "4i", 0.3652, 0, 0.1878], ["F", "8j", 0.1853, 0.134, 0.5737]], "relaxed_in": "r²SCAN", "starting_structure": "a calculated one, made by putting other elements into a structure from the Materials Project or the Crystallography Open Database and relaxing it with the learned potential PET-OMat"}, "values": {"filled_shells": {"Bi 6s": {"electrons_per_atom": 1.9, "centre_eV": -7.11, "lower_mark_eV": -9.3, "upper_mark_eV": -0.4}, "Bi 6p": {"electrons_per_atom": 0.9, "centre_eV": -4.19, "lower_mark_eV": -4.9, "upper_mark_eV": -3.0}, "F 2p": {"electrons_per_atom": 5.7, "centre_eV": -2.77, "lower_mark_eV": -4.4, "upper_mark_eV": -1.4}}, "shares_within_0.3_eV_of_the_valence_band_top_percent": {"F 2p": 72, "Bi 6s": 27, "the rest": 1}, "shares_within_0.3_eV_of_the_conduction_band_bottom_percent": {"Bi 6p": 73, "F 2p": 12, "Sr 4d": 4, "the rest": 11}, "shares_of_the_highest_filled_state_percent": {"F 2p": 71, "Bi 6s": 28, "the rest": 1}, "shares_of_the_lowest_empty_state_percent": {"Bi 6p": 66, "F 2p": 14, "Sr 4d": 8, "the rest": 12}}, "ground_state": {"method": "r²SCAN", "program": "our DFT code", "energy_above_hull_meV_per_atom": 29, "magnetic_order": "none"}, "repeats": [{"of": "the analysis of the shells", "report": ["Our own script projected VASP's r²SCAN states of our DFT code's structure on free atoms' orbitals, made orthogonal by Löwdin's method, so counts and shares are approximate.", "Filled states per atom, of the shells that this analysis covers, with their centre, and in brackets their mean energies around the 10% and the 90% mark: Bi 6s, 1.9 electrons at −7.09 eV (−9.34 to −0.41); Bi 6p, 0.9 electrons at −4.17 eV (−4.86 to −3.03); F 2p, 5.7 electrons at −2.75 eV (−4.40 to −1.43).", "Energies are from the valence-band top, and states are counted down to −12 eV, or −17 for Bi 6s. A shell may have gaps between its marks, and a little weight in a distant band can pull either one far out."]}, {"of": "the analysis of the band edges", "report": ["Our own script projected VASP's r²SCAN states of our DFT code's structure on free atoms' orbitals, made orthogonal by Löwdin's method, so counts and shares are approximate.", "States within 0.3 eV of the valence-band top: 71% F 2p and 27% Bi 6s. The highest filled state itself is 71% F 2p and 28% Bi 6s.", "States within 0.3 eV of the conduction-band bottom: 73% Bi 6p, 11% F 2p, 4% Sr 4d and 11% in other orbitals. The lowest empty state itself is 66% Bi 6p, 13% F 2p, 8% Sr 4d and 12% in other orbitals.", "The analysis covers only Sr 4d, Bi 6s, Bi 6p and F 2p, so any other shell, such as the s of Sr, counts among the other orbitals, however large its part."]}], "run_times": {"this_property": ["Our DFT code, r²SCAN single point with density of states, 2 runs (11 atoms, 150 k-points, 1,300-point k-mesh for the density of states): 19 s each on 16 vCPUs (AMD EPYC).", "Of these, the runs added for the analysis of the shells (methods run: r²SCAN) used 5.1 vCPU-minutes.", "Of these, the runs added for the analysis of the band edges (methods run: r²SCAN) used 5.1 vCPU-minutes.", "A calculation may also rest on runs that weren't added for it."]}}